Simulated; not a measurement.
{"series": "Defects on Zn's site in ZnO, at a charge of +2, as scatterers of heat", "what_changes": "the guest", "about": "These values are gathered from the members' own records, and the series may have further members that aren't given here. A pair of members is compared in the methods that have both. The methods disagree on it if two put it in opposite orders, each by more than any stated margin, and it's otherwise too close to tell if one is within that margin. Signs are counted likewise. A percentage is null where the mean size is within the margin. Agreement between methods doesn't show that they're right.", "quantities": [{"quantity": "the thermal resistivity that 1e20 defects per cm³ add at 300 K, in m K/kW", "methods_and_checks": ["Each value is from VASP's force constants in that method, our T-matrix for one defect, and phono3py's Boltzmann equation, with our own sum over the three lowest branches. HSE06 and PBEsol take part of their force constants from r²SCAN, so the three aren't independent. Scattering by free carriers is left out, and for dopants that give them the measured added resistivity is typically four times r²SCAN's. For other impurities r²SCAN's is typically off by a factor of 1.6, either way. Both missed our pass mark of 1.5. Defects nearly always lower the conductivity, so the tally of signs says little here."], "members": [{"member": "C", "note": "It's rough in every method, for a reason that its own record gives. In r²SCAN the guest has moved 0.6 Å off the site of the Zn that it replaces, so it isn't a plain substitution.", "r²SCAN": 44.6, "HSE06": 43.0, "PBEsol": 46.5}, {"member": "Si", "r²SCAN": 9.66, "HSE06": 8.74, "PBEsol": 9.38}, {"member": "Ti", "r²SCAN": 7.16, "HSE06": 6.35, "PBEsol": 7.17}, {"member": "Cr", "r²SCAN": 7.49, "HSE06": 6.89, "PBEsol": 7.49}, {"member": "Ge", "r²SCAN": 6.8, "HSE06": 6.01, "PBEsol": 6.52}, {"member": "Zr", "r²SCAN": 14.4, "HSE06": 12.2, "PBEsol": 13.4}, {"member": "Mo", "note": "It's rough in r²SCAN, for a reason that its own record gives.", "r²SCAN": 16.9}, {"member": "Ru", "r²SCAN": 17.2}, {"member": "Sn", "r²SCAN": 11.0, "HSE06": 8.89, "PBEsol": 10.7}, {"member": "Sb", "r²SCAN": 32.3, "HSE06": 31.6, "PBEsol": 26.8}, {"member": "Ce", "r²SCAN": 25.9, "HSE06": 24.3, "PBEsol": 26.4}, {"member": "Hf", "r²SCAN": 20.8, "HSE06": 18.9, "PBEsol": 20.5}], "agreement": {"all methods": {"on_each_member's_sign": {"agree": 10, "disagree": 0}, "on_each_pair's_order": {"agree": 45, "disagree": 0}}, "HSE06 against r²SCAN": {"on_each_member's_sign": {"agree": 10, "disagree": 0}, "on_each_pair's_order": {"agree": 45, "disagree": 0}, "mean_difference": -1.32, "mean_absolute_difference_as_percent_of_the_mean_size": 7.3, "mean_absolute_difference_in_changes_between_members_as_percent_of_their_mean_size": 5.1}, "PBEsol against r²SCAN": {"on_each_member's_sign": {"agree": 10, "disagree": 0}, "on_each_pair's_order": {"agree": 45, "disagree": 0}, "mean_difference": -0.525, "mean_absolute_difference_as_percent_of_the_mean_size": 5.6, "mean_absolute_difference_in_changes_between_members_as_percent_of_their_mean_size": 12.3}}}, {"quantity": "the fall in the conductivity, as a mean over directions, at 300 K with 1e20 defects per cm³, in per cent", "methods_and_checks": ["Each value is from VASP's force constants in that method, our T-matrix for one defect, and phono3py's Boltzmann equation, with our own sum over the three lowest branches. HSE06 and PBEsol take part of their force constants from r²SCAN, so the three aren't independent. Scattering by free carriers is left out, and for dopants that give them the measured added resistivity is typically four times r²SCAN's. For other impurities r²SCAN's is typically off by a factor of 1.6, either way. Both missed our pass mark of 1.5. Defects nearly always lower the conductivity, so the tally of signs says little here."], "members": [{"member": "C", "note": "It's rough in every method, for a reason that its own record gives. In r²SCAN the guest has moved 0.6 Å off the site of the Zn that it replaces, so it isn't a plain substitution.", "r²SCAN": 67.0, "HSE06": 68.9, "PBEsol": 67.2}, {"member": "Si", "r²SCAN": 30.6, "HSE06": 31.1, "PBEsol": 29.2}, {"member": "Ti", "r²SCAN": 24.6, "HSE06": 24.7, "PBEsol": 24.0}, {"member": "Cr", "r²SCAN": 25.5, "HSE06": 26.2, "PBEsol": 24.8}, {"member": "Ge", "r²SCAN": 23.7, "HSE06": 23.7, "PBEsol": 22.3}, {"member": "Zr", "r²SCAN": 39.7, "HSE06": 38.6, "PBEsol": 37.1}, {"member": "Mo", "note": "It's rough in r²SCAN, for a reason that its own record gives.", "r²SCAN": 43.5}, {"member": "Ru", "r²SCAN": 43.9}, {"member": "Sn", "r²SCAN": 33.4, "HSE06": 31.4, "PBEsol": 32.0}, {"member": "Sb", "r²SCAN": 59.5, "HSE06": 62.0, "PBEsol": 54.1}, {"member": "Ce", "r²SCAN": 54.2, "HSE06": 55.6, "PBEsol": 53.8}, {"member": "Hf", "r²SCAN": 48.7, "HSE06": 49.3, "PBEsol": 47.3}], "agreement": {"margin": 1.0, "all methods": {"on_each_member's_sign": {"agree": 10, "disagree": 0}, "on_each_pair's_order": {"agree": 41, "disagree": 0, "too_close_to_tell": 4}}, "HSE06 against r²SCAN": {"on_each_member's_sign": {"agree": 10, "disagree": 0}, "on_each_pair's_order": {"agree": 42, "disagree": 0, "too_close_to_tell": 3}, "mean_difference": 0.46, "mean_absolute_difference_as_percent_of_the_mean_size": 2.7, "mean_absolute_difference_in_changes_between_members_as_percent_of_their_mean_size": 8.4}, "PBEsol against r²SCAN": {"on_each_member's_sign": {"agree": 10, "disagree": 0}, "on_each_pair's_order": {"agree": 42, "disagree": 0, "too_close_to_tell": 3}, "mean_difference": -1.51, "mean_absolute_difference_as_percent_of_the_mean_size": 3.8, "mean_absolute_difference_in_changes_between_members_as_percent_of_their_mean_size": 8.6}}}, {"quantity": "the guest's mean stiffness against being moved alone, as a change in per cent from that of the atom that it replaces", "methods_and_checks": ["Each value is from VASP's force constants in that method, our T-matrix for one defect, and phono3py's Boltzmann equation, with our own sum over the three lowest branches. HSE06 and PBEsol take part of their force constants from r²SCAN, so the three aren't independent. Scattering by free carriers is left out, and for dopants that give them the measured added resistivity is typically four times r²SCAN's. For other impurities r²SCAN's is typically off by a factor of 1.6, either way. Both missed our pass mark of 1.5."], "members": [{"member": "C", "note": "It's rough in every method, for a reason that its own record gives. In r²SCAN the guest has moved 0.6 Å off the site of the Zn that it replaces, so it isn't a plain substitution.", "r²SCAN": 314.0, "HSE06": 360.0, "PBEsol": 319.0}, {"member": "Si", "r²SCAN": 246.0, "HSE06": 256.0, "PBEsol": 240.0}, {"member": "Ti", "r²SCAN": 183.0, "HSE06": 193.0, "PBEsol": 182.0}, {"member": "Cr", "r²SCAN": 150.0, "HSE06": 165.0, "PBEsol": 145.0}, {"member": "Ge", "r²SCAN": 202.0, "HSE06": 212.0, "PBEsol": 188.0}, {"member": "Zr", "r²SCAN": 153.0, "HSE06": 166.0, "PBEsol": 157.0}, {"member": "Mo", "note": "It's rough in r²SCAN, for a reason that its own record gives.", "r²SCAN": 165.0}, {"member": "Ru", "r²SCAN": 185.0}, {"member": "Sn", "r²SCAN": 144.0, "HSE06": 156.0, "PBEsol": 135.0}, {"member": "Sb", "r²SCAN": 115.0, "HSE06": 135.0, "PBEsol": 114.0}, {"member": "Ce", "r²SCAN": 64.0, "HSE06": 79.0, "PBEsol": 66.0}, {"member": "Hf", "r²SCAN": 185.0, "HSE06": 197.0, "PBEsol": 189.0}], "agreement": {"margin": 2.0, "all methods": {"on_each_member's_sign": {"agree": 10, "disagree": 0}, "on_each_pair's_order": {"agree": 42, "disagree": 0, "too_close_to_tell": 3}}, "HSE06 against r²SCAN": {"on_each_member's_sign": {"agree": 10, "disagree": 0}, "on_each_pair's_order": {"agree": 43, "disagree": 0, "too_close_to_tell": 2}, "mean_difference": 16.3, "mean_absolute_difference_as_percent_of_the_mean_size": 9.3, "mean_absolute_difference_in_changes_between_members_as_percent_of_their_mean_size": 11.9}, "PBEsol against r²SCAN": {"on_each_member's_sign": {"agree": 10, "disagree": 0}, "on_each_pair's_order": {"agree": 43, "disagree": 0, "too_close_to_tell": 2}, "mean_difference": -2.1, "mean_absolute_difference_as_percent_of_the_mean_size": 2.9, "mean_absolute_difference_in_changes_between_members_as_percent_of_their_mean_size": 9.3}}}]}